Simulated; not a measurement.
{"formula": "RbSnH", "space_group": "P2_1/m", "property": "spin–orbit splittings at the band edges", "method": {"name": "r²SCAN with spin–orbit coupling", "program": "dft", "known_error": "In our tests on 11 semiconductors with no atom heavier than tellurium, r²SCAN's split-off energies were typically 5% under the measured ones (in Carrier and Wei, arXiv:cond-mat/0403409), while its gaps are usually too narrow, and its spin splittings have had only one test against measurement (Sakano et al., arXiv:1205.3005)."}, "notes": ["The bands, and so the gap, were made self-consistent with spin–orbit coupling, with no atom moved.", "The crystal has an inversion, which with time reversal keeps every level twofold, so no band's spins are split.", "Coordinates of k are in the reciprocal axes of the conventional cell."], "caution": "The crystal's structure or ground state is in some doubt; see the notes after the results.", "structure": {"cell": {"a": 5.574, "b": 4.652, "c": 7.41, "beta": 111.82}, "sites": [["Rb", "2e", 0.1607, 0.25, 0.29], ["Sn", "2e", 0.4175, 0.25, 0.8652], ["H", "2e", 0.1045, 0.25, 0.8854]], "relaxed_in": "r²SCAN+rVV10", "starting_structure": "a calculated one from the Alexandria database"}, "values": {"r²SCAN_gap_without_the_coupling_eV": 0.8, "r²SCAN_gap_with_the_coupling_eV": 0.76, "valence_top_at": "near k = (0.29, 0, 0.3)", "conduction_bottom_at": "zone-boundary point k = (0, 0, 0.5)", "valence_spin_splitting_meV": 0, "valence_spin_splitting_coefficient_α_eV_Å": 0, "conduction_spin_splitting_meV": 0, "conduction_spin_splitting_coefficient_α_eV_Å": 0}, "ground_state": {"method": "r²SCAN+rVV10", "program": "dft", "energy_above_hull_meV_per_atom": 0, "magnetic_order": "none"}, "notes_on_the_results": {"notes": ["Without the coupling, neither edge is a threefold level that lies clear of the other bands, so no split-off energy is given.", "The remaining notes are on the crystal's structure and ground state.", "At its size, the gap in r²SCAN+rVV10 is typically 20 to 40% too narrow, by our tests, and can be under half the real one."]}, "run_times": {"this_property": ["r²SCAN single point, 2 runs (6 atoms): 11 s (216 k-points) and 16 s (60 k-points) on 4 vCPUs.", "r²SCAN single point with band energies, 3 runs (6 atoms, 144 k-points): from 5 s (bands at 33 k-points) to 26 s (bands at 215 k-points) on 4 vCPUs (Intel Xeon 6975P-C), summing to 38 s.", "r²SCAN+SOC single point with band energies (6 atoms, 90 k-points, with a search for the band edges over many further k-points): 11 s on 16 vCPUs (AMD EPYC).", "Together these used 7.3 vCPU-minutes."]}}